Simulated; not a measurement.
{"series": "The resistivity of Cu in place of an atom in conductors for wiring", "what_changes": "the conductor, and the site in a compound", "about": "These values are gathered from the members' own records, and the series may have further members that aren't given here. A pair of members is compared in the methods that have both. The methods disagree on it if two put it in opposite orders, each by more than any stated margin, and it's otherwise too close to tell if one is within that margin. Signs are counted likewise. A percentage is null where the mean size is within the margin. Agreement between methods doesn't show that they're right.", "quantities": [{"quantity": "the added resistivity in the dilute limit, in µΩ·cm per at.%, as a mean over directions", "methods_and_checks": ["The cold residual resistivity of a lone relaxed defect, by plane-wave PAW DFT, with no spin–orbit coupling. This method passed its lab check on elemental metals. The main method differed from the measured residual resistivities of 67 solutes and vacancies, in 12 elemental metals, by 30% on average, where our limit for passing is 35%. The 6 vacancies were off by a factor of 1.6 on average (5 too high), and the 12 solutes in cobalt by a factor of 1.6 on average (11 too low). The worst was a magnetic solute, too low by a factor of 4.9 in r²SCAN, but within a quarter in three other functionals. The main method differed from 6 less certain values, among them Ru's only two, by a factor of 2.3 on average. We found no measurement for Rh, Ir or a compound."], "members": [{"member": "Al3Sc: Cu on the Al site", "r²SCAN": 4.08, "PBEsol": 3.92, "RPBE": 3.81, "LAK": 4.23}, {"member": "Al3Sc: Cu on the Sc site", "r²SCAN": 17.7, "PBEsol": 19.1, "RPBE": 18.6, "LAK": 16.7}, {"member": "CoSi2: Cu on the Co site", "r²SCAN": 1.66, "PBEsol": 1.59, "RPBE": 1.74, "LAK": 1.87}, {"member": "CoSi2: Cu on the Si site", "r²SCAN": 18.6, "PBEsol": 17.7, "RPBE": 18.1, "LAK": 19.4}, {"member": "Ir: Cu on the Ir site", "r²SCAN": 3.64, "PBEsol": 3.55, "RPBE": 3.6, "LAK": 3.8}, {"member": "Mo: Cu on the Mo site", "r²SCAN": 5.54, "PBEsol": 5.4, "RPBE": 5.48, "LAK": 5.78}, {"member": "NiAl: Cu on the Al site", "r²SCAN": 1.49, "PBEsol": 1.43, "RPBE": 1.46, "LAK": 1.58}, {"member": "NiAl: Cu on the Ni site", "r²SCAN": 0.735, "PBEsol": 0.689, "RPBE": 0.709, "LAK": 0.805}, {"member": "NiSi: Cu on the Ni site", "r²SCAN": 1.91, "PBEsol": 1.76, "RPBE": 1.84, "LAK": 2.13}, {"member": "NiSi: Cu on the Si site", "r²SCAN": 6.19, "PBEsol": 5.85, "RPBE": 6.06, "LAK": 6.51}, {"member": "Rh: Cu on the Rh site", "r²SCAN": 2.53, "PBEsol": 2.52, "RPBE": 2.55, "LAK": 2.54}, {"member": "Ru: Cu on the Ru site", "r²SCAN": 4.99, "PBEsol": 5.0, "RPBE": 5.05, "LAK": 5.07}, {"member": "RuAl: Cu on the Al site", "r²SCAN": 6.02, "PBEsol": 5.84, "RPBE": 5.95, "LAK": 6.3}, {"member": "RuAl: Cu on the Ru site", "r²SCAN": 3.56, "PBEsol": 3.6, "RPBE": 3.7, "LAK": 3.56}, {"member": "Ta: Cu on the Ta site", "r²SCAN": 4.36, "PBEsol": 4.09, "RPBE": 4.36, "LAK": 5.15}, {"member": "Al3Ti: Cu on the Al site 2b", "r²SCAN": 8.02, "PBEsol": 7.95, "RPBE": 7.97, "LAK": 8.15}, {"member": "Al3Ti: Cu on the Al site 4d", "r²SCAN": 5.82, "PBEsol": 5.8, "RPBE": 5.78, "LAK": 5.71}, {"member": "Al3Ti: Cu on the Ti site", "r²SCAN": 44.0, "PBEsol": 45.0, "RPBE": 45.0, "LAK": 43.6}, {"member": "Al: Cu on the Al site", "r²SCAN": 0.852, "PBEsol": 0.726, "RPBE": 0.689, "LAK": 0.858}, {"member": "Co2Si: Cu on the Co site 4c (number 1)"}, {"member": "Co2Si: Cu on the Co site 4c (number 2)"}, {"member": "Co2Si: Cu on the Si site"}, {"member": "Co: Cu on the Co site"}, {"member": "CoAl: Cu on the Al site"}, {"member": "CoAl: Cu on the Co site"}, {"member": "IrAl: Cu on the Al site", "note": "The small cell's value is 39% higher, so the large one's may not have converged. Spin–orbit coupling, which these values lack, raises the small cell's by 20%.", "r²SCAN": 7.85, "PBEsol": 6.95, "RPBE": 6.35, "LAK": 10.0}, {"member": "IrAl: Cu on the Ir site", "note": "Spin–orbit coupling, which these values lack, raises the small cell's by 149%.", "r²SCAN": 5.4, "PBEsol": 5.45, "RPBE": 5.19, "LAK": 5.06}, {"member": "Mo3Al: Cu on the Al site", "r²SCAN": 5.71, "PBEsol": 5.52, "RPBE": 5.67, "LAK": 6.28}, {"member": "Mo3Al: Cu on the Mo site", "r²SCAN": 55.5, "PBEsol": 57.9, "RPBE": 55.4, "LAK": 49.7}, {"member": "Mo3Si: Cu on the Mo site", "r²SCAN": 24.9, "PBEsol": 25.5, "RPBE": 25.4, "LAK": 24.1}, {"member": "Mo3Si: Cu on the Si site", "r²SCAN": 5.31, "PBEsol": 5.49, "RPBE": 5.42, "LAK": 5.31}, {"member": "Nb: Cu on the Nb site", "r²SCAN": 3.67, "PBEsol": 3.57, "RPBE": 3.67, "LAK": 3.92}, {"member": "NbSi2: Cu on the Nb site", "r²SCAN": 84.9, "PBEsol": 82.7, "RPBE": 83.0, "LAK": 84.9}, {"member": "NbSi2: Cu on the Si site", "r²SCAN": 32.7, "PBEsol": 30.2, "RPBE": 31.6, "LAK": 32.7}, {"member": "Ni2Al3: Cu on the Al site 1a", "r²SCAN": 6.58, "PBEsol": 5.89, "RPBE": 5.89, "LAK": 7.01}, {"member": "Ni2Al3: Cu on the Al site 2d", "r²SCAN": 5.64, "PBEsol": 5.05, "RPBE": 5.05, "LAK": 5.99}, {"member": "Ni2Al3: Cu on the Ni site", "r²SCAN": 1.13, "PBEsol": 1.06, "RPBE": 1.11, "LAK": 1.08}, {"member": "Ni2Si: Cu on the Ni site 4c (number 1)", "r²SCAN": 3.17, "PBEsol": 3.07, "RPBE": 3.1, "LAK": 3.43}, {"member": "Ni2Si: Cu on the Ni site 4c (number 2)", "r²SCAN": 3.21, "PBEsol": 3.03, "RPBE": 3.12, "LAK": 3.64}, {"member": "Ni2Si: Cu on the Si site", "r²SCAN": 10.8, "PBEsol": 10.7, "RPBE": 11.0, "LAK": 11.1}, {"member": "Ni3Al: Cu on the Al site"}, {"member": "Ni3Al: Cu on the Ni site"}, {"member": "NiSi2: Cu on the Ni site", "note": "By our own energies silicon separates from this compound before it reaches its exact composition. Even beside silicon, Ni would occupy more than 2% of the Si sites at 400 °C in r²SCAN and RPBE, though not in PBEsol, so the real crystal may never be dilute in its defects.", "r²SCAN": 1.31, "PBEsol": 1.13, "RPBE": 1.04, "LAK": 1.39}, {"member": "NiSi2: Cu on the Si site", "note": "By our own energies silicon separates from this compound before it reaches its exact composition. Even beside silicon, Ni would occupy more than 2% of the Si sites at 400 °C in r²SCAN and RPBE, though not in PBEsol, so the real crystal may never be dilute in its defects.", "r²SCAN": 8.52, "PBEsol": 7.15, "RPBE": 6.66, "LAK": 9.14}, {"member": "RhAl: Cu on the Al site", "note": "The small cell's value is 26% higher, so the large one's may not have converged.", "r²SCAN": 3.59, "PBEsol": 3.53, "RPBE": 3.42, "LAK": 3.71}, {"member": "RhAl: Cu on the Rh site", "r²SCAN": 7.36, "PBEsol": 7.49, "RPBE": 7.27, "LAK": 6.89}, {"member": "Ru2Al3: Cu on the Al site 2a", "r²SCAN": 29.0, "PBEsol": 28.3, "RPBE": 28.1, "LAK": 29.4}, {"member": "Ru2Al3: Cu on the Al site 4e", "r²SCAN": 17.2, "PBEsol": 16.3, "RPBE": 16.4, "LAK": 18.4}, {"member": "Ru2Al3: Cu on the Ru site", "r²SCAN": 17.6, "PBEsol": 17.5, "RPBE": 17.8, "LAK": 18.0}, {"member": "RuSi (CsCl type): Cu on the Ru site", "r²SCAN": 2.31, "PBEsol": 2.3, "RPBE": 2.36, "LAK": 2.27}, {"member": "RuSi (CsCl type): Cu on the Si site", "note": "The small cell's value is 53% higher, so the large one's may not have converged.", "r²SCAN": 9.6, "PBEsol": 9.26, "RPBE": 8.59, "LAK": 9.62}, {"member": "TaSi2: Cu on the Si site", "r²SCAN": 29.9, "PBEsol": 29.3, "RPBE": 28.4, "LAK": 28.9}, {"member": "TaSi2: Cu on the Ta site", "r²SCAN": 72.1, "PBEsol": 71.1, "RPBE": 70.4, "LAK": 69.6}, {"member": "TiAl: Cu on the Al site"}, {"member": "TiAl: Cu on the Ti site"}, {"member": "W: Cu on the W site", "note": "Spin–orbit coupling, which these values lack, raises the small cell's by 17%.", "r²SCAN": 8.39, "PBEsol": 7.28, "RPBE": 8.0, "LAK": 14.3}, {"member": "ZrSi2: Cu bound to a vacancy on the Zr site", "r²SCAN": 40.4, "PBEsol": 39.8, "RPBE": 37.0, "LAK": 40.1}, {"member": "ZrSi2: Cu on the Si site 4c (number 1)", "note": "The small cell's value is 17% higher, so the large one's may not have converged.", "r²SCAN": 18.3, "PBEsol": 17.3, "RPBE": 17.6, "LAK": 19.0}, {"member": "ZrSi2: Cu on the Si site 4c (number 2)", "r²SCAN": 21.2, "PBEsol": 19.1, "RPBE": 20.6, "LAK": 22.7}, {"member": "Ag: Cu on the Ag site", "r²SCAN": 0.057, "PBEsol": 0.057, "RPBE": 0.056, "LAK": 0.071}, {"member": "Au: Cu on the Au site", "note": "Spin–orbit coupling, which these values lack, raises the small cell's by 30%.", "r²SCAN": 0.276, "PBEsol": 0.262, "RPBE": 0.25, "LAK": 0.32}, {"member": "Ni: Cu on the Ni site"}, {"member": "Pd: Cu on the Pd site"}, {"member": "Pt: Cu on the Pt site"}, {"member": "V: Cu on the V site"}]}]}